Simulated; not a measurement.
{"fragment": "HCHO", "formula": "CH2O", "covered_by": "CH2CHCH2*, 3 in the cell, or 3.0 a nm²", "face": "Rh(111)", "about": "Part of a network of reactions for the thermal atomic layer deposition of Rh on itself. The slab was cut from the crystal at rev-vdW-DF2's lattice (a = 3.811 Å), and is 6.6 Å thick, with its lowest 50% of atoms held. In rev-vdW-DF2's tests of this slab with Cl, CO and an adatom, a finer k-mesh than the energies' moved an energy of adsorption by up to 0.01 eV (0.6%), a wider cell (where the site was the same) by 0.04 eV (2.1%), and more held layers by 0.06 eV (3.0%), where the percentages are of those energies' mean size. The clean slab has no moment in rev-vdW-DF2, but r²SCAN+rVV10 has a magnetic state that is 3 meV an atom lower, which isn't used.", "method": "Plane-wave PAW DFT in our DFT code. rev-vdW-DF2 made the structures and vibrations, from starts that learned potentials proposed, and r²SCAN+rVV10, optB88-vdW and RPBE are single points on those structures. optB88-vdW is close kin to rev-vdW-DF2, so their agreement shows little. RPBE has no dispersion, so it binds large fragments too weakly, to the slab and to each other. A star marks what is adsorbed. Energies are electronic, with no zero-point energy unless they say so. PET-MAD ran with D3 dispersion. The slab is Rh64, with its lowest 32 atoms held, in a cell of 1.01 nm² by 22.5 Å, with a dipole correction. Its k-mesh is 2×2 shifted for structures and 3×3 shifted for energies, which are extrapolated from a Gaussian smearing of 0.2 eV. Each energy had a search for lower electronic states. rev-vdW-DF2's also tested for a magnet, and the other methods have spin only where it found one. In a bond or a structure the slab's atoms are marked (s) and the layer's (l), and z is from the slab's highest atom under the layer alone. Atoms count as bonded within 1.22 times the sum of their covalent radii plus 0.1 Å, and hollows of different stacking aren't told apart. Wavenumbers are with the slab held still, so by the reduced mass the stretch of a bond to one of its atoms is too low, by up to about half where that atom is much the lighter. The layer is held still too, so the stretch of a heavy atom's bond to one of its light atoms can be several times too low. The layer's copies are spectators, and whatever the equation names is added to them. Every structure has that same count, which stay whole on the slab but are arranged anew, and its energy is taken against the layer alone, as its own search arranged it, which needn't be the lowest way. What is added can squeeze the spectators into the rest of a small cell, which can cost more than on a wide face at this coverage. Only a metal atom that is added, bare or in a complex, may bond to spectators, and not if one of its ligands is their like. Any other bond to one counts as another species, and so as another step. Whether such a layer would form, or last at a process's temperature, isn't tested here.", "the_layer_alone_in_rev-vdW-DF2": {"copies_by_their_bonds": {"C to 1 Rh (×3)": 3}}, "known_errors": ["Against 9 binding energies of H, O and small molecules on Ru, Rh and Ir, derived from measurements, the mean absolute error was 0.33 eV (29% of the mean size) in rev-vdW-DF2, 0.49 (43%) in r²SCAN+rVV10, 0.33 (29%) in optB88-vdW and 0.29 (25%) in RPBE. In rev-vdW-DF2, all of them were too strong. RPBE's error is mostly that of NH₃ and two alkanes, which it binds too weakly or not at all. In rev-vdW-DF2, 7 differences between them of over 0.2 eV (0.61 on average) were 25% off, and 100% had the right sign. So rev-vdW-DF2 missed our pass mark (0.2 eV and 25%, with differences under 50% off and 85% right in sign). Trends between faces are barely tested. No measured case had a halogen, a precursor or a large ligand, or was on Mo or a compound.", "That check is of clean faces. Among spectators only two values were checked, water's binding among O on Ru and CO's barrier to burning among O on Rh (with 0.44 of a layer, against the measured 0.5), and the mean absolute error was 0.18 eV (20% of the mean size) in rev-vdW-DF2, 0.33 (37%) in r²SCAN+rVV10, 0.18 (21%) in optB88-vdW and 0.27 (30%) in RPBE. These are too few for a pass.", "A lower arrangement may exist. A fragment that is no step's reactant has seldom had such a start.", "Of 161 random states and tops on covered faces, a search twice as long from another seed found one lower by over 0.1 eV for 29 (18%), by 1.12 eV at most, and only a higher one for 25. It found one for 1 of the 2 that had none.", "In 14 random cases with no spin in the narrower cells, VASP's r²SCAN+rVV10 gave the saddles' heights over their two ends within 0.008 eV of this program's on average (1.0% of their mean size), and 0.04 eV at worst."], "search": "The learned potential PET-MAD relaxed 72 starts, and then 32 changes to the lowest. Some were set aside, as it broke up (3 starts). Another learned potential relaxed the lowest again. DFT relaxed 6 of the proposed structures. The given state is from one that was taken from the path of a step.", "reaction": "HCHO(g) → HCHO*", "its_energy_eV": {"covered": {"rev-vdW-DF2": -1.12, "r²SCAN+rVV10": -1.4, "optB88-vdW": -1.1, "RPBE": -0.03, "range": "1.37 eV, 150% of their mean size (0.30 eV without RPBE)", "signs": "too near zero to tell"}, "clean": {"rev-vdW-DF2": -1.13, "r²SCAN+rVV10": -1.4, "optB88-vdW": -1.11, "RPBE": -0.34}}, "rise_from_the_clean_face_eV": {"rev-vdW-DF2": 0.01, "r²SCAN+rVV10": 0.0, "optB88-vdW": 0.01, "RPBE": 0.31, "range": "0.31 eV, of values near zero (0.01 eV without RPBE)", "signs": "too near zero to tell"}, "in_rev-vdW-DF2": {"bonded": "C to 1 Rh; O to 2 Rh", "bonded_on_the_clean_face": "C to 1 Rh; O to 2 Rh", "bonds_to_the_slab_Å": {"C1–Rh(s)": [2.08], "O4–Rh(s)": [2.16, 2.16]}, "own_bonds_Å": {"C1–H2": 1.11, "C1–H3": 1.1, "C1–O4": 1.4}, "bader_charge_e": -0.51, "bader_charges_e": {"C1": 0.4, "H2": 0.01, "H3": 0.02, "O4": -0.94}, "work_function_eV": {"the_layer_alone": 4.13, "with_it": 4.19}, "wavenumbers_cm-1": "149 208 248 359 496 627 899 1082 1128 1395 2861 2934", "to_the_nearest_spectators_Å": ["O4–H(l) 2.56", "O4–H(l) 2.77", "H2–H(l) 2.94"], "structure_Å": "C1 0.00 0.00 1.78; H2 -0.73 0.64 2.31; H3 0.18 -0.96 2.31; O4 1.19 0.68 1.53; Rh(s) -0.71 -0.41 -0.12; Rh(s) 1.99 -0.39 -0.16; Rh(s) 0.68 1.92 -0.16; H(l) 3.66 0.98 2.14; H(l) 1.67 3.24 2.46; H(l) -2.69 2.83 2.24"}, "run_times": ["a search for a fragment's layers with the learned potential PET-MAD (136 atoms): 3,012 s on 16 vCPUs (AMD EPYC).", "anneals by molecular dynamics, and relaxations with a learned potential, and not DFT (88 atoms): 107 s on one shared H100.", "relaxations with a learned potential, and not DFT, 2 runs (88 to 92 atoms): 1 s each on one shared H100.", "rev-vdW-DF2 relaxation of a slab in our DFT code, 11 runs (88 to 92 atoms): 51 to 237 s each on 16 vCPUs (AMD EPYC, Intel Xeon).", "rev-vdW-DF2 single point on a slab in our DFT code, with a search for lower electronic states, 4 runs (88 to 92 atoms): 24 to 393 s each on 16 vCPUs (AMD EPYC, Intel Xeon).", "a search for a fragment's poses with the learned potential PET-MAD (68 atoms): 93 s on 16 vCPUs (AMD EPYC).", "a search for a fragment's poses among spectators with the learned potential PET-MAD (92 atoms): 393 s on 16 vCPUs (AMD EPYC).", "r²SCAN+rVV10 single point on a slab in our DFT code, with a search for lower electronic states, 2 runs (88 to 92 atoms): 127 to 157 s each on 16 vCPUs (AMD EPYC).", "optB88-vdW single point on a slab in our DFT code, with a search for lower electronic states, 2 runs (88 to 92 atoms): 74 to 147 s each on 16 vCPUs (AMD EPYC, Intel Xeon).", "RPBE single point on a slab in our DFT code, with a search for lower electronic states, 2 runs (88 to 92 atoms): 41 to 53 s each on 16 vCPUs (AMD EPYC).", "rev-vdW-DF2 force constants of an adsorbate by finite differences in our DFT code (92 atoms): 298 s on 16 vCPUs (AMD EPYC)."]}